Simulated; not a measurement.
{"formula": "Zr2Se3S3", "space_group": "Pm", "property": "piezoelectric response", "method": {"name": "r²SCAN+rVV10, from the Berry phases and stresses of strained cells, the Born charges and the vibrations at Γ, at 0 K, with the response to a field in r²SCAN", "program": "dft", "known_error": "In our tests of r²SCAN on three crystals like wurtzite, d₃₃ was 2 to 20% from the measured one, and a soft crystal's coefficients, or those whose electrons' and atoms' parts largely cancel, can be much further off."}, "notes": ["The coefficients are the independent ones of one domain, in Voigt's notation, with x along a and y in the plane of a and b. e is for a held strain, and d for a free crystal. Both change sign in the inverted crystal."], "caution": "The crystal's structure or ground state is in some doubt; see the notes after the results.", "values": {"largest_longitudinal_e_C_per_m2": 0.18, "largest_longitudinal_d_pC_per_N": 2.4, "largest_shear_d_pC_per_N": 3.5, "size_of_hydrostatic_d_pC_per_N": 1.7, "largest_longitudinal_g_mV_m_per_N": 27.7, "largest_thickness_coupling_k2_percent": 0.4, "largest_shear_thickness_coupling_k2_percent": 0.1, "largest_clamped_film_e31f_C_per_m2": 0.07, "largest_harvesting_figure_GPa": 0.03, "e_C_per_m2": {"e11": 0.18, "e12": 0.03, "e13": 0.0, "e15": 0.01, "e24": 0.04, "e26": 0.0, "e31": 0.02, "e32": 0.02, "e33": 0.04, "e35": 0.0}, "d_pC_per_N": {"d11": 2.1, "d12": -0.1, "d13": -0.7, "d15": 2.2, "d24": 2.4, "d26": -0.2, "d31": 0.1, "d32": 0.1, "d33": 0.8, "d35": -0.4}, "elastic_constants_GPa": {"C11": 90.6, "C12": 22.4, "C13": 13.5, "C22": 138, "C23": 15.7, "C33": 45.3, "C44": 17.0, "C55": 7.1, "C66": 30.8, "C15": 0.3, "C25": 1.3, "C35": 2.7, "C46": 1.6}}, "structure": {"cell": {"a": 5.344, "b": 3.707, "c": 9.338, "beta": 97.82}, "sites": [["Zr", "1a", 0, 0, 0], ["Zr", "1b", 0.4259, 0.5, 0.6782], ["Se", "1a", 0.1746, 0, 0.495], ["Se", "1a", 0.4753, 0, 0.8962], ["Se", "1b", 0.9498, 0.5, 0.7826], ["S", "1a", 0.5941, 0, 0.5193], ["S", "1b", 0.2358, 0.5, 0.1633], ["S", "1b", 0.8482, 0.5, 0.1671]], "relaxed_in": "r²SCAN+rVV10", "starting_structure": "a calculated one from the Materials Project"}, "ground_state": {"method": "r²SCAN+rVV10", "program": "dft", "energy_above_hull_meV_per_atom": 50, "magnetic_order": "none"}, "notes_on_the_results": {"notes": ["The longitudinal e is largest in size along (x, y, z) = (1.00, 0.00, 0.10), at +0.18 C/m². Of that, +0.02 comes from the electrons with the atoms held, and +0.16 from the atoms' shifts, to which the vibration at 417 cm⁻¹ (75% S and 21% Se, by kinetic energy) gives +0.15.", "A plate's most nearly longitudinal thickness vibration has a coupling k² of up to 0.4%, with the plate's normal along (x, y, z) = (0.97, 0.00, 0.25). Along it, the static permittivity with the cell held is 9.8, and the stiffness against stretching is 83 GPa. A shear thickness vibration's k² is up to 0.1%, with the normal along (x, y, z) = (−0.60, 0.13, 0.79). Its motion is along (x, y, z) = (0.55, 0.24, 0.80), with an e of 0.05 C/m² in size and a stiffness at zero field of 24.0 GPa. The static permittivity along that normal is 7.5.", "In a film that its substrate holds in the plane, the transverse coefficient e₃₁,f, which is the charge on its faces for a stretch in the plane, is up to 0.07 C/m² in size, with the film's normal along (x, y, z) = (−0.56, 0.82, 0.11). With that normal, e₃₁,f is −0.07 C/m² for a stretch along (x, y, z) = (0.83, 0.56, 0.01), against 0.00 for one across that. Of the −0.07, −0.02 comes from the electrons with the atoms held, and −0.05 from the atoms' shifts, to which the vibration at 417 cm⁻¹ (75% S and 21% Se, by kinetic energy) gives −0.06. The harvesting figure e₃₁,f²/ε is under 0.1 GPa.", "In size, the largest longitudinal d is 2.4 pC/N, along (x, y, z) = (0.97, 0.00, 0.25). The largest voltage coefficient g of a plate with electrodes on its faces, which is d over the free crystal's permittivity, both along its normal, is 27.7 mV m/N, along (x, y, z) = (0.95, 0.00, 0.30). The largest shear coefficient of any cut is 3.5 pC/N in size, with the field along (x, y, z) = (−0.92, 0.00, 0.39), and the shear in a plane that contains the field. The hydrostatic coefficient, which is the polarisation that an equal pressure on all sides gives, is 1.7 pC/N in size.", "The remaining notes are on the crystal's structure and ground state.", "At its size, the gap in r²SCAN+rVV10 is typically 20 to 40% too narrow, by our tests, and can be under half the real one."]}, "run_times": {"this_property": ["r²SCAN+rVV10 finite-difference Γ-point phonons with their ground state (8 atoms, 126 k-points): 8.0 min on 4 vCPUs (Intel Xeon Platinum 8488C).", "r²SCAN DFPT permittivity and Born charges with their ground state (8 atoms, 126 k-points, 480-point k-mesh for the density and further k-points of its own for the field's response): 92 s on 16 vCPUs (AMD EPYC).", "r²SCAN+rVV10 single point with Berry-phase polarisation, 9 runs (8 atoms, 540 k-points): 20 to 75 s each on 16 vCPUs (Intel Xeon), summing to 5.8 min.", "Together these used 2.5 vCPU-hours."]}}